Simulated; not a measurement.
{"formula": "SrPt2InSn", "space_group": "P2_1/m", "property": "optical response and colour of a metal", "method": {"name": "r²SCAN", "program": "dft", "known_error": "In our tests on 21 metals, its reflectance near 633 nm missed the measured one by 4 percentage points in the median, but by 19 to 28 in copper, TiN and AuAl₂, and in an earlier test by 38 in VN."}, "notes": ["The spectrum is that of independent particles, without local fields or spin–orbit coupling. The free electrons' damping isn't calculated, but taken as 0.1 eV. The transitions between bands are smeared by 0.1 eV, and their lifetimes, which would smooth peaks and dips, are left out.", "A reflectance is a flat surface's at normal incidence, and the colour is that of its mirror reflection in daylight. They and ε are means over polarisations. The film is free-standing and has that mean ε, and the sunlight is AM1.5G. The sphere is far smaller than the wavelength, and a value for a range is a mean over photon energy.", "The lowest plasmon is taken as the first energy at which ε₁ rises through zero with an ε₂ under 2, or under 5 if that zero is sharp. The strongest peak of energy loss can lie far higher. Over 8 eV ε₁ often grazes zero, so the plasmon can be many eV wide, and another zero could have counted. Its energy hasn't been tested against measurement."], "values": {"unscreened_plasma_energy_of_free_electrons_eV": 4.24, "least_unscreened_plasma_energy_over_polarisations_eV": 3.44, "polarisation_of_plasmon_and_onset": "in the direction in which the crystal conducts best", "lowest_plasmon_eV": 11.92, "interband_onset_eV": null, "reflectance_percent": {"450 nm": 49, "550 nm": 64, "633 nm": 67, "650 nm": 67}, "permittivity_at_633_nm": {"ε1": -11, "ε2": 15}, "interband_ε2": {"0.5 eV": 69, "0.75 eV": 50, "1 eV": 35, "1.25 eV": 27, "1.5 eV": 24, "2 eV": 14, "3 eV": 7.5, "5 eV": 5.3}, "plasmonic_quality_−ε1/ε2_at_633_nm": 0.7, "colour_CIELAB": {"L*": 84, "a*": -3, "b*": 12, "C*": 13}, "sunlight_absorbed_by_an_opaque_piece_percent": 35, "daylight_through_a_10_nm_film_percent": 33, "width_of_hyperbolic_range_eV": 0.0, "absorption_of_a_small_sphere_in_water_um2_per_um3": {"400 to 700 nm": 28, "700 to 1350 nm": 4.8}, "mean_interband_ε2_from_800_to_2500_nm": 39}, "structure": {"cell": {"a": 4.824, "b": 4.637, "c": 10.444, "beta": 93.2}, "sites": [["Sr", "2e", 0.2347, 0.25, 0.244], ["Pt", "2e", 0.272, 0.25, 0.6343], ["Pt", "2e", 0.8222, 0.25, 0.0029], ["In", "2e", 0.7561, 0.25, 0.5035], ["Sn", "2e", 0.3083, 0.25, 0.8866]], "relaxed_in": "r²SCAN", "starting_structure": "a calculated one from the Open Quantum Materials Database"}, "ground_state": {"method": "r²SCAN", "program": "dft", "energy_above_hull_meV_per_atom": 0, "magnetic_order": "none"}, "notes_on_the_results": {"notes": ["The free electrons' plasma energy is 4.24 eV (5.0 along b, 4.1 at 9° from a and 3.4 nearly perpendicular to the ab plane). The plasmon is given for light polarised in the direction in which the crystal conducts best. That polarisation's ε₁ first rises through zero at 4.38 eV, but with an ε₂ of 5.3 that is too damped to count as a plasmon. The lowest zero that is sharp, or has little loss, is the plasmon at 11.92 eV.", "For light polarised in the direction in which the crystal conducts best, the ε₂ of the transitions between bands is already over 1 at 0.3 eV, the lowest energy that is looked at, so no onset is given. A clear window, in which it stays under 1 just above the plasmon, is looked for only where the plasmon lies under 5 eV.", "At 633 nm, depending on the polarisation, the reflectance runs from 63 to 72%, a contrast of 9 points.", "The absorption of a small sphere of it in water has no strong, clear peak between 0.5 and 5 eV, but rises to 67 μm² per μm³ by 5 eV. The sphere's plasmon needs ε₁ near −3.5 and a small ε₂.", "From 3.66 eV to 6.25 eV, ε₁ is negative for one polarisation and positive for another, and that is the widest of several such stretches. But to count as hyperbolic it has to be larger in size than ε₂ in both, and no such range is 0.05 eV wide. Within that stretch it comes nearest at 3.91 eV, where ε is −1.3 + 6.1i at 16° from a and 1.0 + 4.6i at 12° from c."]}, "run_times": {"this_property": ["r²SCAN single point with independent-particle optics (10 atoms, 270 k-points, 135-point k-mesh for the optics, 173 bands, k·p interpolation between the k-points): 58 s on 16 vCPUs (AMD EPYC)."]}}